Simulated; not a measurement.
{"formula": "CsPtCuH6", "space_group": "P312", "property": "effective masses", "method": {"name": "r²SCAN without spin–orbit coupling or phonons, as the bare bands' conductivity masses, averaged over each edge's carriers at 300 K", "program": "The DFT code and BoltzTraP2 26.3.1", "known_error": "In our tests against HSE06 with spin–orbit coupling, r²SCAN's mean masses were 8% off for the electrons of 12 semiconductors and 13% off for the holes of nine, which were mostly too light."}, "notes": ["A carrier's mass is the harmonic mean over directions.", "The distance to the next band is the least at one k-point, among the states within 0.1 eV of the edge.", "Spin–orbit coupling on its heavy atoms can change the masses markedly.", "Coordinates of k are in the reciprocal axes of the conventional cell.", "The remaining notes are on the crystal's structure and ground state.", "The gap in r²SCAN is typically 20 to 30% too narrow, by our tests."], "values": {"electron_mass_mₑ": 0.71, "electron_masses_by_direction_mₑ": {"in the ab plane": 0.52, "along c": 3.1}, "electron_density_of_states_mass_mₑ": 1.4, "effective_density_of_conduction_states_at_300_K_per_cm3": 4.1e+19, "conduction_bottom_at": "near k = (0.33, 0.33, 0.14)", "distance_to_the_next_conduction_band_eV": 2.11, "hole_mass_mₑ": 0.88, "hole_masses_by_direction_mₑ": {"in the ab plane": 0.61, "along c": 8.1}, "hole_density_of_states_mass_mₑ": 1.8, "effective_density_of_valence_states_at_300_K_per_cm3": 6.2e+19, "valence_top_at": "near k = (0, 0, 0.38)", "distance_to_the_next_valence_band_eV": 0.0}, "structure": {"cell": {"a": 4.735, "c": 6.329}, "sites": [["Cs", "1a", 0, 0, 0], ["Pt", "1d", "1/3", "2/3", 0.5], ["Cu", "1f", "2/3", "1/3", 0.5], ["H", "6l", 0.0281, 0.3835, 0.3576]], "relaxed_in": "r²SCAN", "starting_structure": "a calculated one from the Alexandria database"}, "ground_state": {"method": "r²SCAN", "program": "dft", "energy_above_hull_meV_per_atom": 58, "magnetic_order": "none"}, "run_times": {"this_property": ["r²SCAN single point with band energies, 2 runs (9 atoms, 81 k-points): 7 s (bands at 1 k-point) and 13 s (bands at 69 k-points) on 4 vCPUs (Intel Xeon).", "r²SCAN single point with band energies, 4 runs (9 atoms, 81 k-points): from 7 s (bands at 237 k-points) to 14 s (bands at 320 k-points) on 16 vCPUs (Intel Xeon), summing to 37 s.", "BoltzTraP2, band interpolation and Boltzmann transport (9 atoms, 3 bands, 510 irreducible k-points): 7 s on 4 vCPUs (Intel Xeon).", "Together these used 12 vCPU-minutes."]}}